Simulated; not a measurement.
{"formula": "La2Si3", "space_group": "Cmcm", "property": "magnetic moments under pressure", "method": {"name": "r²SCAN, from cells of slightly less and more volume with the shape and atoms relaxed, at 0 K", "program": "dft", "known_error": "In our tests of r²SCAN on three strongly magnetic metals, the net moment's fall with pressure was within 12% of the measured one in two of them, but three times too small in YFe₂, and in 29 crystals whose d ln m/d ln V was 1 or more, another meta-GGA found no magnetic order in half, and typically differed by a factor of two in the rest."}, "caution": "The crystal's structure or ground state is in some doubt; see the notes after the results.", "values": {"log_moment_slope_with_log_volume": -5.71, "hydrostatic_bulk_modulus_GPa": 79.1}, "structure": {"cell": {"a": 4.542, "b": 25.269, "c": 4.053}, "sites": [["La", "4c", 0, 0.0682, 0.25], ["La", "4c", 0, 0.7985, 0.25], ["Si", "4c", 0, 0.3829, 0.25], ["Si", "4c", 0, 0.4764, 0.25], ["Si", "4c", 0, 0.6709, 0.25]], "relaxed_in": "r²SCAN", "starting_structure": "a calculated one from the Alexandria database"}, "ground_state": {"method": "r²SCAN", "program": "dft", "energy_above_hull_meV_per_atom": 20, "magnetic_order": "ferromagnetic", "kind_of_order_is_decided_in_this_method": false}, "notes_on_the_results": {"notes": ["With 2% less and more volume (steps of 0.02 in ln V), and the shape and atoms relaxed, in the same magnetic order, the pressure changes by +1.65 and −1.51 GPa, which is a bulk modulus of 79.1 GPa. Each 1% of volume changes a by 0.43%, b by 0.29% and c by 0.28%.", "The integral of the spin density's size, which is 0.05 μB per atom, changes by +9.35% when squeezed and by −13.50% when stretched, so d ln m/d ln V is −5.71. The net moment changes by +0.023 and −0.029 μB per formula unit.", "The remaining notes are on the crystal's structure and ground state.", "Learned potentials relaxed some other structures of this formula and put them higher, and DFT didn't calculate them, so one may still be lower.", "The magnetic order is undecided, since the lowest states are too close to rank with confidence. DFT often gives a metal weak moments that the real one lacks, so this one's may not be real."]}, "run_times": {"this_property": ["r²SCAN relaxation in a fixed cell, 6 runs (10 atoms, 384 k-points, spin-polarised): from 36 s (3 steps) to 62 s (4 steps) on 16 vCPUs (AMD EPYC), summing to 4.5 min."]}}